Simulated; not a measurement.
{"material": "YCoGe2", "space_group": "Cmcm (63)", "method": "Plane-wave PAW DFT in our DFT code, on a perfect, fully ordered crystal, which may really be disordered, or stable only at another pressure or temperature. The main method, r²SCAN, relaxed it at 0 K within its space group, and searched its primitive cell for a lower electronic or magnetic state. Its Fermi surface is in r²SCAN, PBEsol, LAK (the meta-GGA of Lebeda, Aschebrock and Kümmel), HSE06 and r²SCAN with spin–orbit coupling, all from that structure and any moments, with no further search. Spin–orbit coupling is left out unless it's named. The interpolated bands were cut into sheets at a row of energies, for a thermal mean at 295 K, and Chambers's formula was summed over the electrons' semiclassical orbits on them, without magnetic breakdown. Except in any section on phonons, the scattering isn't calculated. Every state is assumed to have either the same mean free path λ or the same relaxation time, whose size then cancels from the weak-field Hall coefficient.", "definitions": "The Hall tensor R is that of E = (R B) × J, and is negative for electrons. Its mean is a third of its trace. The Hall density is 1/|eR|, from that mean, and counts the carriers only for a single round pocket. ρλ is the resistivity times an equal path, and its mean is that of the mean conductivity. The Hall mobility is the size of the mean R over the mean resistivity, so in an anisotropic metal it mixes directions. It's left out where the anisotropy is extreme, or puts it above the mobility for every choice of axes. The ballistic conductance is per area of the named plane. x lies along a, y in the plane of a and b, and z at right angles to both.", "tests": "Our tests, as shares of a Hall tensor's largest component (or of 0.5e-10 m³/C, if that is more), for assumed scattering: in the main method, finer meshes and sheets moved about 4,000 metals' tensors at 0 K by a median 0.3%, about one in 100 by over 10%, and the worst by 56%. Our own sum over the triangles stands in for the orbits where the usual sheets failed, where ρλ differs over tenfold between directions, or where the tensors at 0 and 295 K lie very far apart. In PBEsol, VASP with BoltzTraP2 repeated 131 cells of up to 8 atoms within a median 2.5% for equal paths and 5% for equal times, though a tenth were over about 20% off, and the worst 73%. The finer settings moved the mean transverse magnetoresistance at 100 T nm by a median 0.3% of itself and up to 20%, where it's over 0.001%. HSE06's k-mesh is twice as coarse as the others', and neither it nor the phonons' meshes were tested.", "lab_check": "Our Hall coefficients missed their lab check, which was fixed beforehand for equal paths. In 15 nonmagnetic compounds at room temperature, two of them silicides and none an aluminide, the main method's differed from the measured ones by a median 59%, with one sign wrong, and 5 of 14 elements' signs were wrong too. For equal times the compounds' differed by 57%, with no sign wrong. With the phonons' own scattering they differed by 39%, with no sign wrong, in the 14 that gave a value. Most of the measurements are of films or were read off figures, and three doubtful ones were left out. Other studies of three of our worst misses, which we looked for only afterwards, differ from those used by up to tenfold and lie nearer to ours, so these figures may overstate our errors up to twofold.", "doubts": ["Some of these results are doubtful; see the notes after them."], "with_the_phonons'_scattering": "Its phonons weren't calculated, so its stability is unchecked too.", "Hall_coefficient_at_295_K_for_assumed_scattering_1e-10_m3_C": {"r²SCAN": {"equal_mean_free_paths": {"field along a": 3.13, "field along b": 0.408, "field along c": 1.59, "mean": 1.71}, "equal_relaxation_times": {"field along a": 3.01, "field along b": 0.596, "field along c": 1.43, "mean": 1.68}}, "PBEsol": {"equal_mean_free_paths": {"field along a": 2.89, "field along b": 0.344, "field along c": 2.0, "mean": 1.75}, "equal_relaxation_times": {"field along a": 2.88, "field along b": 0.579, "field along c": 1.38, "mean": 1.61}}, "LAK": {"equal_mean_free_paths": {"field along a": 2.95, "field along b": 0.533, "field along c": 1.25, "mean": 1.58}, "equal_relaxation_times": {"field along a": 3.06, "field along b": 0.709, "field along c": 1.16, "mean": 1.64}}, "HSE06": {"equal_mean_free_paths": {"field along a": 1.93, "field along b": 0.621, "field along c": 0.525, "mean": 1.03}, "equal_relaxation_times": {"field along a": 2.54, "field along b": 0.714, "field along c": 0.188, "mean": 1.15}}, "r²SCAN with spin–orbit coupling": {"equal_mean_free_paths": {"field along a": 2.95, "field along b": 0.458, "field along c": 1.51, "mean": 1.64}, "equal_relaxation_times": {"field along a": 2.79, "field along b": 0.607, "field along c": 1.32, "mean": 1.57}}}, "its_mean_for_equal_paths": {"sign": "All 5 methods with a value have it positive, though they share that assumption.", "range_across_methods_1e-10_m3_C": 0.72, "as_percent_of_their_mean_size": 47.0}, "from_that_mean": {"r²SCAN": {"sign": "as of holes", "Hall_density_1e22_per_cm3": 3.65, "Hall_density_per_atom": 0.639, "Hall_mobility_for_each_nm_of_path_cm2_V_s": 1.26}, "PBEsol": {"sign": "as of holes", "Hall_density_1e22_per_cm3": 3.57, "Hall_density_per_atom": 0.626, "Hall_mobility_for_each_nm_of_path_cm2_V_s": 1.3}, "LAK": {"sign": "as of holes", "Hall_density_1e22_per_cm3": 3.96, "Hall_density_per_atom": 0.693, "Hall_mobility_for_each_nm_of_path_cm2_V_s": 1.15}, "HSE06": {"sign": "as of holes", "Hall_density_1e22_per_cm3": 6.09, "Hall_density_per_atom": 1.07, "Hall_mobility_for_each_nm_of_path_cm2_V_s": 0.748}, "r²SCAN with spin–orbit coupling": {"sign": "as of holes", "Hall_density_1e22_per_cm3": 3.81, "Hall_density_per_atom": 0.667, "Hall_mobility_for_each_nm_of_path_cm2_V_s": 1.2}}, "by_band_in_r²SCAN_for_equal_paths": {"about": "The bands near the Fermi level, upwards in energy, but for those with next to no part. Two that a screw axis sticks together on a face of the zone count as one.", "bands": [{"percent_of_the_conductivity": 0.3, "part_of_the_mean_Hall_coefficient_1e-10_m3_C": 0.215}, {"percent_of_the_conductivity": 56.6, "part_of_the_mean_Hall_coefficient_1e-10_m3_C": 2.59}, {"percent_of_the_conductivity": 43.1, "part_of_the_mean_Hall_coefficient_1e-10_m3_C": -1.1}]}, "magnetoresistance": {"about": "The rise of the resistivity in a field, in % and to no finer than 0.001, for equal paths. It depends only on the field times the path. A mean is over fields and currents along x, y and z. These values have no lab check.", "transverse_mean": {"r²SCAN": {"100 T nm": 1.5, "1000 T nm": 38.0}, "PBEsol": {"100 T nm": 1.6, "1000 T nm": 39.0}, "LAK": {"100 T nm": 1.4, "1000 T nm": 36.0}, "HSE06": {"100 T nm": 1.3, "1000 T nm": 37.0}, "r²SCAN with spin–orbit coupling": {"100 T nm": 1.4, "1000 T nm": 37.0}}, "longitudinal_mean": {"r²SCAN": {"100 T nm": 0.7, "1000 T nm": 18.0}, "PBEsol": {"100 T nm": 0.79, "1000 T nm": 18.0}, "LAK": {"100 T nm": 0.72, "1000 T nm": 18.0}, "HSE06": {"100 T nm": 0.65, "1000 T nm": 18.0}, "r²SCAN with spin–orbit coupling": {"100 T nm": 0.62, "1000 T nm": 17.0}}, "in_r²SCAN_at_100_T_nm": {"field along x": {"current along x": 0.44, "current along y": 3.2, "current along z": 0.69}, "field along y": {"current along x": 1.0, "current along y": 1.5, "current along z": 0.97}, "field along z": {"current along x": 0.56, "current along y": 2.7, "current along z": 0.21}}}, "Fermi_surface": {"r²SCAN": {"rho_lambda_1e-16_ohm_m2": {"along a": 11.6, "along b": 36.3, "along c": 9.3, "mean": 13.5}, "mean_speed_1e5_m_s": 5.97, "ballistic_conductance_1e15_S_m2": {"(001)": 0.7, "(100)": 0.598, "(010)": 0.305, "(110)": 0.587, "(101)": 0.659, "(011)": 0.685, "(111)": 0.65}}, "PBEsol": {"rho_lambda_1e-16_ohm_m2": {"along a": 11.5, "along b": 34.7, "along c": 9.25, "mean": 13.4}, "mean_speed_1e5_m_s": 5.61, "ballistic_conductance_1e15_S_m2": {"(001)": 0.701, "(100)": 0.603, "(010)": 0.314, "(110)": 0.592, "(101)": 0.667, "(011)": 0.687, "(111)": 0.658}}, "LAK": {"rho_lambda_1e-16_ohm_m2": {"along a": 11.6, "along b": 37.9, "along c": 9.34, "mean": 13.7}, "mean_speed_1e5_m_s": 6.04, "ballistic_conductance_1e15_S_m2": {"(001)": 0.699, "(100)": 0.596, "(010)": 0.296, "(110)": 0.585, "(101)": 0.652, "(011)": 0.683, "(111)": 0.643}}, "HSE06": {"rho_lambda_1e-16_ohm_m2": {"along a": 11.7, "along b": 37.7, "along c": 9.34, "mean": 13.7}, "mean_speed_1e5_m_s": 7.57, "ballistic_conductance_1e15_S_m2": {"(001)": 0.704, "(100)": 0.592, "(010)": 0.292, "(110)": 0.582, "(101)": 0.647, "(011)": 0.687, "(111)": 0.638}}, "r²SCAN with spin–orbit coupling": {"rho_lambda_1e-16_ohm_m2": {"along a": 11.6, "along b": 37.1, "along c": 9.39, "mean": 13.7}, "mean_speed_1e5_m_s": 5.92, "ballistic_conductance_1e15_S_m2": {"(001)": 0.694, "(100)": 0.596, "(010)": 0.3, "(110)": 0.585, "(101)": 0.653, "(011)": 0.679, "(111)": 0.645}}}, "at_0_K": {"Hall_coefficient_1e-10_m3_C": {"r²SCAN": {"equal_mean_free_paths": {"field along a": 3.17, "field along b": 0.425, "field along c": 1.87, "mean": 1.82}, "equal_relaxation_times": {"field along a": 2.87, "field along b": 0.589, "field along c": 1.44, "mean": 1.63}}}, "largest_change_of_a_component_with_finer_meshes_and_sheets_in_r²SCAN": {"equal_mean_free_paths": {"1e-10_m3_C": 0.013, "percent_of_the_largest_component": 0.4}, "equal_relaxation_times": {"1e-10_m3_C": 0.004, "percent_of_the_largest_component": 0.1}}}, "second_code": {"method": "VASP 6.6.1's PBEsol bands on the same structure, interpolated by BoltzTraP2 and summed at 295 K by our own code. That interpolation converges slowly where bands cross, so its values on a coarser mesh are given too.", "Hall_coefficient_1e-10_m3_C_from_6210_distinct_k_points": {"equal_mean_free_paths": {"field along a": 2.59, "field along b": 0.358, "field along c": 1.79, "mean": 1.58}, "equal_relaxation_times": {"field along a": 2.38, "field along b": 0.548, "field along c": 1.34, "mean": 1.42}}, "Hall_coefficient_1e-10_m3_C_from_2890_distinct_k_points": {"equal_mean_free_paths": {"field along a": 1.94, "field along b": 0.369, "field along c": 2.2, "mean": 1.5}, "equal_relaxation_times": {"field along a": 2.09, "field along b": 0.508, "field along c": 1.43, "mean": 1.34}}, "largest_difference_from_dft's_PBEsol_as_percent_of_its_largest_component": {"equal_mean_free_paths": 10.0, "equal_relaxation_times": 17.0}}, "copper_calculated_likewise": {"Hall_coefficient_at_295_K_1e-10_m3_C": {"with_the_phonons'_scattering": {"r²SCAN": -0.399, "PBEsol": -0.389, "RPBE": -0.477}, "equal_mean_free_paths": {"r²SCAN": -0.357, "PBEsol": -0.358, "LAK": -0.35, "HSE06": -0.375}, "equal_relaxation_times": {"r²SCAN": -0.452, "PBEsol": -0.453, "LAK": -0.444, "HSE06": -0.472}}, "transverse_magnetoresistance_at_100_T_nm_percent": {"r²SCAN": 0.027, "PBEsol": 0.027, "LAK": 0.027, "HSE06": 0.028}}, "structure_in_r²SCAN": {"conventional_cell": {"lengths_A": [4.1337, 16.4335, 4.1242], "angles_deg": [90.0, 90.0, 90.0]}, "primitive_vectors_A": [[2.0668, -8.2167, 0.0], [2.0668, 8.2167, 0.0], [0.0, 0.0, 4.1242]], "fractional_sites": [["Y", 0.8903, 0.1097, 0.25], ["Y", 0.1097, 0.8903, 0.75], ["Co", 0.6813, 0.3187, 0.25], ["Co", 0.3187, 0.6813, 0.75], ["Ge", 0.545, 0.455, 0.25], ["Ge", 0.455, 0.545, 0.75], ["Ge", 0.2505, 0.7495, 0.25], ["Ge", 0.7495, 0.2505, 0.75]]}, "notes_on_the_results": {"doubts": ["In HSE06 the program warned of a possible lower state, with a gap or unpaired spins, though true metals can get that warning too. None was searched for.", "In r²SCAN its ρλ differs 3.9-fold between directions, so a polycrystal's Hall coefficient can lie far from this mean."]}, "run_times": ["r²SCAN relaxation of the crystal, with a search for lower electronic states, in our DFT code (8 atoms): 273 s on 32 vCPUs (AMD EPYC).", "r²SCAN Fermi sheets at 295 K, with their orbits in a magnetic field, in our DFT code (8 atoms): 475 s on 16 vCPUs (Intel Xeon).", "r²SCAN Fermi sheets at 0 K, with their orbits in a magnetic field, in our DFT code, 2 runs (8 atoms): 49 to 189 s each on 16 vCPUs (Intel Xeon).", "PBEsol Fermi sheets at 295 K, with their orbits in a magnetic field, in our DFT code (8 atoms): 292 s on 16 vCPUs (Intel Xeon).", "LAK Fermi sheets at 295 K, with their orbits in a magnetic field, in our DFT code (8 atoms): 458 s on 16 vCPUs (Intel Xeon).", "HSE06 Fermi sheets at 295 K, with their orbits in a magnetic field, in our DFT code (8 atoms): 633 s on 16 vCPUs (Intel Xeon).", "r²SCAN with spin–orbit coupling Fermi sheets at 295 K, with their orbits in a magnetic field, in our DFT code (8 atoms): 909 s on 16 vCPUs (Intel Xeon)."]}